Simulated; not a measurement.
{"step": "Si–H → bare Si + H in a nearby bond, in a cell of charge +1", "site": "a dangling bond on Si, backed by three Si", "place": "1.0 Å into the Si from interface 2, Si(001) under Si₂N₂O", "stack": "Si₂N₂O on Si(001)", "series": ["H that leaves one passivated site, to end in a nearby bond (at H120, a dangling bond on Si, backed by three Si) in a stack of Si₂N₂O on Si(001), by the charge", "the step X–H → bare X + H in a nearby bond, in a cell of charge +1 (X is the site's own atom), at the dangling bonds in a stack of Si₂N₂O on Si(001)"], "model": "The clean cell has 244 atoms and is 11.5 × 11.5 Å in the plane. It repeats 18 Å of Si and 10 Å of amorphous Si₂N₂O, with no vacuum. In the plane the Si has r²SCAN's lattice constant (a = 5.444 Å). The film is one small, fully bonded network of about 2.9 g/cm³, which stands in for the glass. The channel's atoms with one, two and three bonds to O or N number 2, 6 and 1 at interface 1, and 2, 6 and 1 at interface 2. The cell is one of 48 networks that were annealed by switching bonds under a model of springs, with eight H atoms on chosen sorts of site. The learned potential PET-MAD relaxed the lowest, and r²SCAN chose among eight for a low energy, a clean gap, a small field in the channel and a usual density. The first choice broke bonds as it aged, and this is a later one. The cell was aged until 47 anneals and pushes with PET-MAD proposed nothing that r²SCAN put 0.01 eV lower. r²SCAN then relaxed its atoms and its period. A real interface has many local structures, and this is only one.", "method": "Plane-wave PAW DFT in our DFT code, with waves that fade out about a cutoff of 510 eV and end at 561, the one k-point (¼, ¼, ¼) and 0.01 eV of Gaussian smearing. A model of springs sketched routes for this step, with its possible partners and the sides from which they meet. A learned potential followed those, and proposed 4 routes. The meta-GGA r²SCAN took a single point at each one's top, and relaxed the ends of each, with all atoms free in a fixed lattice. It ran a climbing-image nudged elastic band of five inner images on 3 of them, and the one with about the lowest top is given, with a preference for the named bonds and for low ends. The screened hybrid HSE06 then relaxed that route's ends and band again. The values in the double range-separated hybrid HISS are single points on HSE06's structures. A charge's periodic images are removed by this study's own solution of Komsa and Pasquarello's model for layered dielectrics. A band edge is the bulk's in the same functional, lined up by the potential in its layer. Every functional's start, top and end were solved with a search for lower electronic states. This is one step at one site of one model, and another mechanism can be lower. The energies have no vibrations, tunnelling or temperature.", "known_errors": "Against 10 measured activation energies of H₂'s reaction with dangling bonds and of the H's loss, with zero-point terms, HSE06 was 0.35 eV off on average (16% of their size). That missed our marks, but beat predicting no change between like cases. The others' mean misses were: HISS 0.36 eV (17%), r²SCAN 0.39 eV (18%). At the Si and Ge of a channel, its barriers counted from H₂ in the gas were on average 0.33 eV too low (21%), and its energies to free an H atom 0.48 eV too high (18%). Some of the measured barriers count from H₂ dissolved in the oxide, which could move that first error by 0.1 eV (6%) either way. Those are all in Si, SiGe, SiC or SiO₂, and no other material's, passivant's or step's energy was checked. In 162 cases drawn at random, a wider search from another seed found a top over 0.1 eV lower in r²SCAN for 11, by up to 1.05 eV (65% of its barrier). In 124 cases, VASP's r²SCAN barrier on the same structures differed by 0.01 eV on average (0.9%).", "notes": ["In r²SCAN another route's end, with the products placed otherwise, lies 0.08 eV under this one's, so the barrier from there is that much higher.", "In HSE06, HISS and r²SCAN the start has a hole in the stack's own bands, or on atoms further from the site. Its energy then may depend on this thin cell, so no barrier or reaction energy uses it."], "conventions": "The reaction energy is the end's less the start's. Each is this route's own local minimum, with the reactants or the products side by side, and their lowest form can lie well under it. Atoms keep their numbers in the clean stack, but for added ones and the site's own H, which follow those, and z runs across the layers. Each near atom is given in one periodic image, so a bond may cross the cell's edge. An IAO charge is an atom's charge in our DFT code's intrinsic atomic orbitals. This thin cell's gap is wider than the bulk's, so it can hold a carrier on atoms that it would leave in a thick layer.", "bonds_in_HSE06": {"broken": ["Si8–H245", "Si9–Si16"], "formed": ["Si9–H245", "Si16–H245"]}, "reverse_barrier_eV": {"HSE06": 0.44, "HISS": 0.56, "r²SCAN": 0.39}, "eV over the neutral passivated site alone and a hole at the valence edge of Si": {"top": {"HSE06": 2.07, "HISS": 2.09, "r²SCAN": 2.21}, "end": {"HSE06": 1.63, "HISS": 1.53, "r²SCAN": 1.82}}, "paths": {"HSE06": {"distance_along_it_angstrom": [0.0, 0.81, 1.67, 2.45, 3.02, 3.68, 4.21], "uncorrected_energy_eV": [0.0, 0.32, 1.26, 1.8, 1.5, 1.38, 1.36], "lengths_angstrom": {"Si8–H245": [1.47, 1.47, 1.55, 2.13, 2.65, 3.0, 3.26], "Si9–Si16": [2.35, 2.37, 2.37, 2.55, 2.86, 3.12, 3.14], "Si9–H245": [3.97, 3.29, 2.78, 2.03, 1.66, 1.59, 1.6], "Si16–H245": [3.19, 2.71, 1.92, 1.56, 1.57, 1.56, 1.57]}}, "r²SCAN": {"distance_along_it_angstrom": [0.0, 0.79, 1.55, 2.35, 2.94, 3.59, 4.11], "uncorrected_energy_eV": [0.0, 0.26, 1.23, 1.92, 1.67, 1.56, 1.53], "lengths_angstrom": {"Si8–H245": [1.47, 1.47, 1.52, 2.16, 2.67, 3.01, 3.28], "Si9–Si16": [2.35, 2.37, 2.38, 2.54, 2.86, 3.12, 3.13], "Si9–H245": [3.97, 3.3, 2.72, 2.01, 1.65, 1.59, 1.59], "Si16–H245": [3.2, 2.75, 2.03, 1.56, 1.57, 1.56, 1.58]}}}, "hydrogen's_vibrations_in_r²SCAN": {"moving_atoms_with_all_others_held": ["H245"], "harmonic_modes_per_cm": {"start": [576, 680, 2252], "top": ["657i", 615, 1776], "end": [538, 617, 2108]}, "zero_point_energy_to_add_eV": {"barrier": {"H": -0.069, "D": -0.049}, "reverse_barrier": {"H": -0.054, "D": -0.038}, "reaction_energy": {"H": -0.015, "D": -0.011}}}, "rates": {"about": "Estimates as (kT/h) exp(−barrier/kT), with any zero-point term above, and with no entropy or tunnelling. They are for atoms that already lie as at that end, so the supply of a reactant isn't in them. A barrier under 0.15 eV has none, nor has a path with no top between its ends, or an end that is held or that lies over a dip. The isotope ratio is from the harmonic partition functions of the modes above. An error of 0.1 eV is a factor of 18 at 125 °C, and of 6 at 400 °C.", "reverse at 125 °C": {"log10_per_second": {"HSE06": 8.0, "HISS": 6.5, "r²SCAN": 8.7}, "spread_in_decades": 2.2, "rate_over_that_with_D_for_every_moving_H": 1.8}, "reverse at 400 °C": {"log10_per_second": {"HSE06": 10.3, "HISS": 9.4, "r²SCAN": 10.6}, "spread_in_decades": 1.2, "rate_over_that_with_D_for_every_moving_H": 1.6}}, "electrons_in_HSE06": {"gap of Si, eV": 1.13, "start": {"iao_charges": {"H245": -0.08, "Si8": 0.11, "Si9": 0.84, "Si16": -0.06}, "hirshfeld_spins": {"Si84": 0.02, "Si71": 0.01, "Si15": 0.01, "Si28": 0.01}}, "top": {"iao_charges": {"H245": 0.04, "Si8": 0.02, "Si9": 0.9, "Si16": 0.05}, "hirshfeld_spins": {"Si8": 0.52}, "localised orbitals over the valence edge of Si": [{"eV": 0.61, "spin": "down", "filling": 0.0, "largest_shares": {"Si8": 0.31, "Si16": 0.07, "H245": 0.06}}]}, "end": {"iao_charges": {"H245": -0.17, "Si8": -0.01, "Si9": 1.07, "Si16": 0.21}, "hirshfeld_spins": {"Si8": 0.54}, "localised orbitals over the valence edge of Si": [{"eV": 0.56, "spin": "down", "filling": 0.0, "largest_shares": {"Si8": 0.36, "Si16": 0.08, "Si2": 0.06}}]}}, "ends_in_HSE06": {"start": [{"atom": "H245", "bonds_angstrom": {"Si8": 1.474}}, {"atom": "Si8", "bonds_angstrom": {"H245": 1.474, "Si16": 2.363, "Si17": 2.38, "Si2": 2.439}, "bond_angles_degrees": [103.9, 107.4, 109.9, 110.3, 111.2, 114.1]}, {"atom": "Si9", "bonds_angstrom": {"N154": 1.816, "N142": 1.821, "Si18": 2.349, "Si16": 2.352}, "bond_angles_degrees": [104.5, 105.4, 106.3, 108.0, 113.8, 119.1]}, {"atom": "Si16", "bonds_angstrom": {"Si19": 2.326, "Si9": 2.352, "Si8": 2.363, "Si24": 2.371}, "bond_angles_degrees": [95.0, 107.7, 108.2, 110.6, 112.6, 121.6]}], "end": [{"atom": "H245", "bonds_angstrom": {"Si16": 1.571, "Si9": 1.603}, "bond_angles_degrees": [164.4]}, {"atom": "Si8", "bonds_angstrom": {"Si16": 2.32, "Si17": 2.357, "Si2": 2.445}, "bond_angles_degrees": [97.4, 110.1, 113.2]}, {"atom": "Si9", "bonds_angstrom": {"H245": 1.603, "N154": 1.769, "N142": 1.771, "Si18": 2.297}, "bond_angles_degrees": [96.9, 98.5, 98.5, 113.5, 114.4, 126.3]}, {"atom": "Si16", "bonds_angstrom": {"H245": 1.571, "Si19": 2.31, "Si8": 2.32, "Si24": 2.358}, "bond_angles_degrees": [94.8, 98.3, 99.5, 112.6, 117.3, 130.2]}]}, "near_atoms_in_HSE06_angstrom": {"start": {"H245": [0.29, -1.75, -1.21], "Si16": [-0.01, -0.01, 1.44], "Si9": [-0.07, 1.96, 0.16], "Si8": [0.7, -1.88, 0.2], "N142": [-1.57, 1.92, -0.87], "N154": [1.55, 2.09, -0.65], "O242": [0.7, 0.57, -2.59], "O226": [-1.62, -0.72, -2.76], "O240": [-2.43, -2.2, -0.72], "Si19": [1.87, 0.06, 2.81], "Si214": [1.26, 2.11, -2.34], "Si24": [-1.99, -0.07, 2.75], "Si181": [-0.5, 0.12, -3.6], "Si2": [3.14, -1.93, 0.09], "Si5": [-3.22, 1.81, -0.14], "Si208": [-2.02, -2.2, -2.28], "Si4": [3.16, 2.19, 0.08], "Si200": [-1.45, 2.61, -2.51], "Si17": [-0.15, -3.82, 1.28], "O244": [-0.81, -3.24, -2.63], "Si18": [-0.24, 3.93, 1.44], "N132": [0.08, 3.37, -2.54], "N144": [3.81, -2.26, -1.49], "Si29": [1.76, -1.92, 4.11], "Si20": [1.7, -3.91, 2.79], "Si7": [-0.27, 5.77, -0.09]}, "top, those over 0.1 Å from the start": {"H245": [0.0, 0.0, 0.0], "Si16": [-0.04, -0.08, 1.56], "Si8": [0.74, -1.99, 0.26]}, "end, those over 0.1 Å from the start": {"H245": [-0.11, 1.12, 0.99], "Si16": [-0.02, -0.3, 1.65], "Si9": [-0.08, 2.35, -0.04], "Si24": [-2.07, -0.11, 2.81], "Si18": [-0.25, 4.07, 1.48]}}, "other_routes_in_r²SCAN": ["Its top lies 0.11 eV over the given one's.", "Its top lies 0.19 eV over the given one's."], "run_times": ["r²SCAN relaxation in our DFT code (244 atoms): 43 s on 16 vCPUs (AMD EPYC).", "r²SCAN single point with a search for lower states in our DFT code (244 atoms): 87 s on 16 vCPUs (AMD EPYC).", "sketches of the reaction's routes from a model of springs: 3 s on 2 vCPUs (AMD EPYC).", "searches for saddles and their ends with a learned potential, and not DFT (244 atoms): 51 s on one shared H100.", "r²SCAN single point in our DFT code, 4 runs (244 atoms): 116 to 219 s each on 16 vCPUs (AMD EPYC 9755, Intel Xeon).", "r²SCAN relaxation of a reaction's end in our DFT code, 8 runs (244 atoms): 102 to 296 s each on 16 vCPUs (AMD EPYC, AMD EPYC 9755, AMD EPYC 9R45, Intel Xeon, Intel Xeon 6975P-C).", "r²SCAN elastic band in our DFT code, 3 runs (244 atoms): 2,348 to 11,004 s each on 16 vCPUs (Intel Xeon, Intel Xeon 6975P-C).", "r²SCAN single point with a search for lower states in our DFT code, 3 runs (244 atoms): 12 to 13 s each on one H100.", "HSE06 relaxation in our DFT code (244 atoms): 251 s on 16 vCPUs (AMD EPYC).", "HSE06 single point with a search for lower states in our DFT code (244 atoms): 364 s on 32 vCPUs (AMD EPYC).", "HSE06 relaxation of a reaction's end in our DFT code, 2 runs (244 atoms): 20 to 29 s each on one H100.", "HSE06 elastic band in our DFT code (244 atoms): 180 s on one H100.", "HSE06 single point with a search for lower states in our DFT code, 3 runs (244 atoms): 33 to 41 s each on one H100.", "HISS single point with a search for lower states in our DFT code, 3 runs (244 atoms): 44 to 59 s each on one H100.", "HISS single point with a search for lower states in our DFT code (244 atoms): 365 s on 32 vCPUs (AMD EPYC).", "r²SCAN displacements of hydrogen in our DFT code, 3 runs (244 atoms): 345 to 614 s each on 16 vCPUs (Intel Xeon)."]}